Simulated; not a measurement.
{"formula": "GaPO4", "space_group": "P3_121", "property": "Raman spectrum", "method": {"name": "harmonic modes at Γ, from force constants, Born charges and Raman tensors by perturbation theory in r²SCAN, with Placzek's formula for a powder's areas at 532 nm and 300 K, off resonance", "program": "The DFT code, with our own scripts for the modes, their symmetries and their areas", "known_error": "In our tests on 40 insulators, half of 110 measured Raman lines were met within 1.4%, and nine in ten within 7%; the line of largest area was the one that is measured strongest in 8 of 10 crystals (whose spectra we took from memory), and no efficiency was set against a measured one."}, "notes": ["Strongest means of largest area. Widths aren't calculated, and a narrow line may stand taller.", "Only a few kinds of bond are examined in naming a mode's motion, so it may also stretch others.", "The remaining notes are on the crystal's structure and ground state.", "The gap in r²SCAN is typically 20 to 30% too narrow, by our tests."], "structure": {"cell": {"a": 4.904, "c": 11.082}, "sites": [["Ga", "3a", 0.4561, 0, "1/3"], ["P", "3b", 0.4559, 0, "5/6"], ["O", "6c", 0.0886, 0.6808, 0.2746], ["O", "6c", 0.1343, 0.7259, 0.7951]], "relaxed_in": "r²SCAN", "starting_structure": "a measured one from the Crystallography Open Database"}, "values": {"lines_allowed_by_symmetry": 25, "strongest_line_cm-1": 455, "strongest_line_percent_of_area": 28, "strongest_line_efficiency_1e-9_per_cm_per_sr": 50, "total_efficiency_1e-9_per_cm_per_sr": 180, "lines": [{"frequency_cm-1": 97, "symmetry": "E", "area_percent_of_strongest": 4, "kinetic_energy_and_motion": "O 45%, Ga 35%, P 19%; shifts PO₄ groups"}, {"frequency_cm-1": 116, "symmetry": "E", "area_percent_of_strongest": 21, "kinetic_energy_and_motion": "O 82%, Ga 17%; turns PO₄ groups"}, {"frequency_cm-1": 143, "symmetry": "E", "area_percent_of_strongest": "<1", "kinetic_energy_and_motion": "O 65%, Ga 24%"}, {"frequency_cm-1": 144, "symmetry": "A1", "area_percent_of_strongest": 12, "kinetic_energy_and_motion": "O 67%, P 29%; shifts PO₄ groups"}, {"frequency_cm-1": 184, "symmetry": "A1", "area_percent_of_strongest": 20, "kinetic_energy_and_motion": "Ga 82%, O 18%"}, {"frequency_cm-1": 185, "symmetry": "E", "area_percent_of_strongest": 6, "kinetic_energy_and_motion": "O 80%; turns PO₄ groups"}, {"frequency_cm-1": 234, "symmetry": "E", "area_percent_of_strongest": "<1", "kinetic_energy_and_motion": "Ga 68%, O 30%"}, {"frequency_cm-1": 293, "symmetry": "A1", "area_percent_of_strongest": 65, "kinetic_energy_and_motion": "O 96%"}, {"frequency_cm-1": 298, "symmetry": "E", "area_percent_of_strongest": "<1", "kinetic_energy_and_motion": "O 82%, Ga 15%"}, {"frequency_cm-1": 362, "symmetry": "E", "area_percent_of_strongest": "<1", "kinetic_energy_and_motion": "O 56%, Ga 31%"}, {"frequency_cm-1": 401, "symmetry": "E", "area_percent_of_strongest": 5, "kinetic_energy_and_motion": "O 77%, P 19%"}, {"frequency_cm-1": 425, "symmetry": "A1", "area_percent_of_strongest": 64, "kinetic_energy_and_motion": "O 94%; bends PO₄ groups"}, {"frequency_cm-1": 452, "symmetry": "E", "area_percent_of_strongest": "<1", "kinetic_energy_and_motion": "O 82%; bends PO₄ groups"}, {"frequency_cm-1": 455, "symmetry": "A1", "area_percent_of_strongest": 100, "kinetic_energy_and_motion": "O 94%; bends PO₄ groups"}, {"frequency_cm-1": 468, "symmetry": "E", "area_percent_of_strongest": 4, "kinetic_energy_and_motion": "O 75%, Ga 22%"}, {"frequency_cm-1": 598, "symmetry": "E", "area_percent_of_strongest": 3, "kinetic_energy_and_motion": "O 59%, P 34%; bends PO₄ groups"}, {"frequency_cm-1": 656, "symmetry": "A1", "area_percent_of_strongest": 6, "kinetic_energy_and_motion": "O 63%, P 29%; bends PO₄ groups"}, {"frequency_cm-1": 658, "symmetry": "E", "area_percent_of_strongest": "<1", "kinetic_energy_and_motion": "O 71%, P 24%; bends PO₄ groups"}, {"frequency_cm-1": 670, "symmetry": "E", "area_percent_of_strongest": 3, "kinetic_energy_and_motion": "O 64%, P 26%; bends PO₄ groups"}, {"frequency_cm-1": 1043, "symmetry": "E", "area_percent_of_strongest": 2, "kinetic_energy_and_motion": "O 73%, P 27%; stretches P–O antisymmetrically"}, {"frequency_cm-1": 1053, "symmetry": "A1", "area_percent_of_strongest": 3, "kinetic_energy_and_motion": "O 70%, P 30%; stretches P–O antisymmetrically"}, {"frequency_cm-1": 1053, "symmetry": "E", "area_percent_of_strongest": 4, "kinetic_energy_and_motion": "O 78%, P 22%; stretches P–O"}, {"frequency_cm-1": 1057, "symmetry": "A1", "area_percent_of_strongest": 20, "kinetic_energy_and_motion": "O 98%; stretches P–O symmetrically"}, {"frequency_cm-1": 1064, "symmetry": "E", "area_percent_of_strongest": 2, "kinetic_energy_and_motion": "O 78%, P 21%; stretches P–O"}, {"frequency_cm-1": 1187, "symmetry": "E", "area_percent_of_strongest": 6, "kinetic_energy_and_motion": "O 64%, P 36%; stretches P–O antisymmetrically"}], "optical_modes_by_where_symmetry_allows_them": {"Raman": "8A1", "infrared": "9A2", "Raman and infrared": "17E"}, "mean_electronic_permittivity": 2.6}, "measured": ["Measured: electronic permittivity 2.57 (optical)."], "ground_state": {"method": "r²SCAN", "program": "dft", "energy_above_hull_meV_per_atom": 0, "magnetic_order": "none"}, "notes_on_the_results": {"notes": ["In the vibration at 455 cm⁻¹, with the largest move of an atom taken as 0.1 Å, the first-order changes of length include +0.01 to +0.02 Å for P–O (1.53 Å long) and +0.01 to +0.05 Å for Ga–O (1.82 to 1.83 Å long).", "For the three strongest lines, the sites with at least 15% of the kinetic energy are: O1 (70%) and O2 (25%) in the A1 line at 455 cm⁻¹; O2 (66%) and O1 (30%) in the A1 line at 293 cm⁻¹; O1 (52%) and O2 (42%) in the A1 line at 425 cm⁻¹. An element's sites are numbered in the structure's order.", "Polar modes are given at their transverse frequencies, with only the Raman area that is scattered within about 15 cm⁻¹ of those. Their longitudinal and oblique waves scatter at other frequencies, up to 1193 cm⁻¹, and are left out of the lines, the total and the shares.", "A separate calculation of its harmonic spectrum, by frozen waves, found no imaginary mode at its own wavevectors."]}, "run_times": {"this_property": ["r²SCAN DFPT Γ-point phonons, permittivity and Born charges with their ground state (18 atoms, 50 k-points, further k-points of its own for the field's response): 2.3 min on 4 vCPUs (Intel Xeon Platinum 8259CL).", "r²SCAN DFPT Raman tensors and χ⁽²⁾ with their ground state (18 atoms, 32 k-points, further k-points of its own for the field's response): 28 s on 16 vCPUs (AMD EPYC).", "Together these used 17 vCPU-minutes."]}}